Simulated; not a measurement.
{"formula": "BN", "space_group": "P6_3/mmc", "property": "quasiparticle band gap", "method": {"name": "G₀W₀ from r²SCAN, without phonons or spin–orbit coupling", "program": "dft", "known_error": "In our tests on 44 semiconductors without heavy atoms, none an oxide, G₀W₀ from r²SCAN missed the measured band gap by 0.15 eV on average, and was more often too wide."}, "notes": ["Excitons absorb light below this gap: by some tens of meV in a covalent semiconductor, by up to several tenths of an eV in an oxide, and by 1 to 4 eV where molecular ions or separate groups, such as NO₂⁻ or VO₄³⁻, hold them.", "The DFT code gives the quasiparticle levels, and our own scripts extrapolate them in plane waves and k-points and interpolate them onto a denser mesh of k-points.", "Coordinates of k are in the reciprocal axes of the conventional cell."], "values": {"band_gap_eV": 5.61, "gap_type": "indirect", "valence_top_at": "K", "conduction_bottom_at": "M", "least_direct_gap_eV": 6.31, "least_direct_gap_at": "near k = (0.37, 0.27, 0)", "numerical_error_eV": 0.06, "quasiparticle_weight_at_valence_top": 0.8, "quasiparticle_weight_at_conduction_bottom": 0.84, "gap_between_the_same_states_in_r²SCAN_eV": 4.02, "gap_between_the_same_states_with_bare_exchange_eV": 11.5}, "measured": ["Measured: band gap 5.9 eV (h-BN, approximate).", "Measured: band gap 6.0 eV (hexagonal).", "Measured: band gap 5.8 eV (hexagonal, direct).", "Measured on BN (hexagonal (layered), P63/mmc): smallest direct gap 6.42 eV (film, 300 K, photocurrent excitation spectroscopy).", "Measured on BN (hexagonal (h-BN), P63/mmc): smallest direct gap 6.45 eV (film, doped, 300 K, photocurrent excitation spectroscopy).", "Measured on BN (hexagonal (h-BN), P63/mmc): smallest direct gap 6.4 eV (film, 300 K, photocurrent spectroscopy)."], "structure": {"cell": {"a": 2.499, "c": 7.006}, "sites": [["B", "2c", "1/3", "2/3", 0.25], ["N", "2b", 0, 0, 0.25]], "relaxed_in": "r²SCAN+rVV10", "starting_structure": "a calculated one from the Materials Project"}, "ground_state": {"method": "r²SCAN+rVV10", "program": "dft", "energy_above_hull_meV_per_atom": 14, "band_gap_eV": 3.97, "magnetic_order": "none"}, "notes_on_the_results": {"notes": ["G₀W₀ starts from r²SCAN without rVV10, whose gap on this structure is 4.02 eV.", "On 324 k-points, with the screening and the empty bands cut off at 100 eV, G₀W₀'s gap is an unconverged 5.14 eV. Extrapolating the mesh, from 72 and 324 points, changes that by −0.02 eV. Extrapolating the basis, by runs with harder PAW files and cutoffs of up to 600 eV on a coarser mesh, changes it by +0.48 eV. The numerical error is about ±0.06 eV, mostly from the basis.", "The remaining notes are on the crystal's structure and ground state.", "The crystal lies 14 meV per atom above another structure of this formula, a measured one (COD 9008997) in space group P6_3/mmc too but with its atoms arranged differently."]}, "run_times": {"this_property": ["G₀W₀@r²SCAN quasiparticle energies with their ground state, 6 runs (4 atoms): from 5 s (24 k-points, 94 bands, 100 eV screening cutoff) to 83 s (24 k-points, 1,273 bands, 600 eV screening cutoff) on 4 vCPUs, summing to 2.3 min.", "r²SCAN+rVV10 single point with band energies (4 atoms, 324 k-points, bands at 34 k-points): 4 s on 4 vCPUs (AMD EPYC).", "Together these used 9.5 vCPU-minutes."]}}